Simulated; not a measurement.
{"formula": "BaWO4", "space_group": "I4_1/a", "property": "the gap and the moments in a hybrid functional", "method": {"name": "a hybrid functional, starting from the crystal as relaxed in r²SCAN", "program": "dft", "settings": {"hybrid": "PBE0"}, "run_in": "PBE0", "as_run": ["The DFT code calculated the crystal as relaxed in r²SCAN, with no atom moved, in PBE0, which has 25% exact exchange at every range, with the rest of exchange and correlation from PBE."], "in_general": "Bands and any moments are made self-consistent in the hybrid from the ground state's magnetic order, with atoms held and without spin–orbit coupling. The less a crystal screens, the more exact exchange it needs. In our tests against 125 nonmagnetic solids' measured gaps, HSE06 was mostly nearer where PBE0 gave under 5 eV, which averaged 0.5 too wide. PBE0 was nearer above. Beyond 6.5 eV both fell short. The DFT code gives the levels and the moments, and our own scripts find the band edges among them."}, "notes": ["The DFT code calculated the crystal as relaxed in r²SCAN, with no atom moved, in PBE0, which has 25% exact exchange at every range, with the rest of exchange and correlation from PBE."], "structure": {"origin_choice": 2, "cell": {"a": 5.644, "c": 12.687}, "sites": [["Ba", "4a", 0, 0.25, 0.125], ["W", "4b", 0, 0.25, 0.625], ["O", "16f", 0.125, 0.0196, 0.7036]], "relaxed_in": "r²SCAN", "starting_structure": "a calculated one from the Materials Project"}, "values": {"band_gap_by_PBE0_in_eV": 7.11}, "notes_on_the_results": {"notes": ["Band gap (PBE0): 7.11 eV, indirect, from Γ to the zone-boundary point k = (0, 0, 1). The least direct gap is 7.16 eV, at Γ. r²SCAN's own gap is 5.25 eV, and its least direct gap is 5.29 eV. Here k is in the reciprocal axes of the conventional cell."]}, "run_times": {"this_calculation": ["PBE0 single point with band energies (12 atoms, 32 k-points, bands at 5 k-points): 3.0 min on 16 vCPUs (AMD EPYC)."]}}